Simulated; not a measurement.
{"formula": "KNa2BiCl6", "space_group": "R3", "property": "orbital make-up of the electronic states", "method": {"name": "r²SCAN+rVV10, with Löwdin's projections of the states", "program": "our DFT code", "known_error": "In our tests on 61 crystals, our DFT code and VASP agreed within 0.05 eV on a centre and 1 point on a share nine times in ten, but another choice of orbitals often changes a share by 10 to 60% of itself, and typically moves a centre by 0.1 eV, or by 0.3 for an early metal's d and 0.7 for a metal's p."}, "notes": ["Our DFT code projects the states on free atoms' orbitals, made orthogonal by Löwdin's method, and our own script averages over energy, so counts and shares are approximate.", "A shell's centre is the mean energy of the middle 80% of its filled states, over all its element's atoms, and its marks are the means around their 10% and 90% points. Its count includes its share of the bonds, so a formally empty shell has one too.", "Energies are from the valence-band top, and states are counted down to −17 eV. A shell may have gaps between its marks, so its centre is a mean and needn't be a level. Weight in a distant band can pull a mark far out, and the centre too.", "The shares of the highest filled and the lowest empty state are means over any states that are degenerate with them. Those within 0.3 eV can differ, since a flatter band nearby can outweigh that state.", "The rest of the states lies in shells that aren't named, such as most elements' outer s, or in no orbital, as between the atoms. Most metals' empty p shells aren't projected on, so their neighbours' counts and shares take in part of that weight.", "These states are calculated without spin–orbit coupling, which would split Bi 6p.", "The remaining notes are on the crystal's structure and ground state.", "Without spin–orbit coupling, the gap in r²SCAN+rVV10 of a compound of Pb, Bi or Po can be far wider than the real one, as it is in PbTe and Bi₂Te₃.", "With spin–orbit coupling a gap in r²SCAN+rVV10 is usually too narrow, so it needn't be nearer the real one than the gap without."], "structure": {"cell": {"a": 7.135, "c": 19.035}, "sites": [["K", "3a", 0, 0, 0], ["Na", "3a", 0, 0, 0.2017], ["Na", "3a", 0, 0, 0.7163], ["Bi", "3a", 0, 0, 0.5183], ["Cl", "9b", 0.0137, 0.3467, 0.7827], ["Cl", "9b", 0.0755, 0.718, 0.2772]], "relaxed_in": "r²SCAN+rVV10", "starting_structure": "a calculated one from the Alexandria database"}, "values": {"filled_shells": {"K 3p": {"electrons_per_atom": 6.0, "centre_eV": -11.34, "lower_mark_eV": -11.4, "upper_mark_eV": -11.3}, "Bi 6s": {"electrons_per_atom": 2.0, "centre_eV": -8.59, "lower_mark_eV": -12.4, "upper_mark_eV": -1.5}, "Bi 6p": {"electrons_per_atom": 1.8, "centre_eV": null, "lower_mark_eV": null, "upper_mark_eV": -2.7}, "Cl 3p": {"electrons_per_atom": 5.6, "centre_eV": -1.33, "lower_mark_eV": -2.8, "upper_mark_eV": -0.6}}, "shares_within_0.3_eV_of_the_valence_band_top_percent": {"Cl 3p": 85, "Bi 6s": 13, "the rest": 1}, "shares_within_0.3_eV_of_the_conduction_band_bottom_percent": {"Bi 6p": 62, "Cl 3p": 23, "the rest": 15}, "shares_of_the_highest_filled_state_percent": {"Cl 3p": 86, "Bi 6s": 12, "the rest": 1}, "shares_of_the_lowest_empty_state_percent": {"Bi 6p": 59, "Cl 3p": 21, "the rest": 20}}, "ground_state": {"method": "r²SCAN+rVV10", "program": "our DFT code", "energy_above_hull_meV_per_atom": 23, "magnetic_order": "none"}, "notes_on_the_results": {"notes": ["Part of Bi 6p lies far down, among the s bands, which pull its lower mark down to −13.7 eV, and can pull its centre too, which comes out at −4.15 eV, so neither is given as a value.", "The highest energy at which K 3p holds most of the states is −11.28 eV, and the next band begins 2.20 eV above that."]}, "run_times": {"this_property": ["Our DFT code, r²SCAN+rVV10 single point with density of states (10 atoms, 5×5×5 k-mesh, 10×10×10 k-mesh for the density of states): 55 s on 16 vCPUs (Intel Xeon)."]}}